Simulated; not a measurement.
{"fragment": "ZrI3", "formula": "ZrI3", "face": "D0₂₃-ZrAl₃(110)", "about": "Part of a network of reactions for the thermal atomic layer deposition of ZrAl3 on itself. The slab was cut from the crystal at rev-vdW-DF2's lattice (a = 4.007, c = 17.296 Å), and is 8.6 Å thick, with its lowest 57% of atoms held and Al outermost. In rev-vdW-DF2 it had the lowest surface energy of 26 endings of 5 low-index faces that aren't polar, each in its smallest cell, at chemical potentials midway between those of the film's equilibria with its two neighbouring solids. In rev-vdW-DF2's tests of this slab with Cl, CO and an adatom, a finer k-mesh than the energies' moved an energy of adsorption by up to 0.03 eV (1.9%), a wider cell (where the site was the same) by 0.01 eV (0.7%), and more held layers by 0.05 eV (3.6%), where the percentages are of those energies' mean size. The film is taken to be this form of the crystal, though it may grow in another, or be amorphous.", "method": "Plane-wave PAW DFT. rev-vdW-DF2 made the structures and vibrations, from starts that learned potentials proposed, and r²SCAN+rVV10, optB88-vdW and RPBE are single points on those structures. optB88-vdW is close kin to rev-vdW-DF2, so their agreement shows little, and RPBE has no dispersion, so it binds large fragments too weakly. A star marks what is adsorbed. Each fragment is alone in its cell on a clean face, where a film that grows is crowded and rough. Energies are electronic, with no zero-point energy unless they say so. The slab is Al66Zr18, with its lowest 48 atoms held, in a cell of 1.47 nm² by 25 Å, with a dipole correction. Its k-mesh is 2×2 shifted for structures and 3×3 shifted for energies, which are extrapolated from a Gaussian smearing of 0.2 eV. Each energy had a search for lower electronic states. rev-vdW-DF2's also tested for a magnet, and the other methods have spin only where it found one. Free molecules and solids were relaxed in rev-vdW-DF2 too, in cells and meshes of their own, and each method has one cutoff for them and the slab. Atoms count as bonded within 1.22 times the sum of their covalent radii plus 0.1 Å, and hollows of different stacking aren't told apart. Wavenumbers are with the slab held still, so by the reduced mass the stretch of a bond to one of its atoms is too low, by up to about half where that atom is much the lighter.", "search": "The learned potential PET-MAD relaxed 112 starts, which were made by docking it at random sites. It then tried 64 changes to the lowest. Another learned potential relaxed 144 more starts. DFT relaxed 5 of the proposed structures.", "known_errors": ["Against 9 binding energies of H, O and small molecules on Ru, Rh and Ir, derived from measurements, the mean absolute error was 0.33 eV (29% of the mean size) in rev-vdW-DF2, 0.49 (43%) in r²SCAN+rVV10, 0.33 (29%) in optB88-vdW and 0.29 (25%) in RPBE. In rev-vdW-DF2, all of them were too strong. RPBE's error is mostly that of NH₃ and two alkanes, which it binds too weakly or not at all. In rev-vdW-DF2, 7 differences between them of over 0.2 eV (0.61 on average) were 25% off, and 100% had the right sign. So rev-vdW-DF2 missed our pass mark (0.2 eV and 25%, with differences under 50% off and 85% right in sign). Trends between faces are barely tested. No measured case had a halogen, a precursor or a large ligand, or was on Mo or a compound.", "In all 26 whole reactions that were checked against tabulated enthalpies (of metal halides, carbonyls and RuO₄), all four methods put the way from the gaseous precursor to the film too far uphill, by a mean 1.6 to 1.9 eV a molecule (47% to 57% of the mean size). Their spread doesn't show this error, and how it's shared among the steps is unknown.", "A random 75 early fragments were searched again, about three times as hard and from another seed. In rev-vdW-DF2 that found a state over 0.1 eV lower (3% of a mean formation energy) in 6 of them, by at most 0.8 eV. The larger ones among them had had about 50 to 65 starts on PET-MAD, where later ones have 112."], "adsorption_energy_eV": {"reaction": "ZrI3(g) → ZrI3*", "unpaired_electrons_in_the_gas": 1, "rev-vdW-DF2": -3.44, "r²SCAN+rVV10": -3.41, "optB88-vdW": -3.38, "RPBE": -2.2, "range": "1.24 eV, 40% of their mean size (0.06 eV without RPBE)", "signs": "agree"}, "formation_energy_eV": {"reaction": "Zr(solid) + 3 HI(g) → ZrI3* + 1.5 H2(g)", "rev-vdW-DF2": -5.8, "r²SCAN+rVV10": -6.19, "optB88-vdW": -5.96, "RPBE": -4.82, "range": "1.37 eV, 24% of their mean size (0.39 eV without RPBE)", "signs": "agree"}, "desorption": {"about": "Whole, by detailed balance with an ideal gas, assuming that every collision sticks with no barrier, on 15 sites a nm². It may react sooner. The adsorbate's atoms vibrate harmonically on a rigid slab, with imaginary modes and those under 50 cm⁻¹ raised to that, which understates the entropy of what is loosely bound.", "°C": [200, 300, 400], "rev-vdW-DF2_zero_point_change_on_adsorbing_eV": 0.01, "free_energy_of_adsorption_at_10_Pa_eV": {"rev-vdW-DF2": [-2.03, -1.75, -1.48], "r²SCAN+rVV10": [-2.0, -1.72, -1.44], "optB88-vdW": [-1.97, -1.69, -1.41], "RPBE": [-0.79, -0.51, -0.24]}, "log10_rate_constant_per_s": {"rev-vdW-DF2": [-18.1, -11.9, -7.6], "r²SCAN+rVV10": [-17.7, -11.6, -7.3], "optB88-vdW": [-17.4, -11.3, -7.1], "RPBE": [-4.9, -1.0, 1.7], "range": [13.2, 10.9, 9.3], "range_without_RPBE": [0.7, 0.6, 0.5]}}, "in_rev-vdW-DF2": {"bonded": "Zr to 5 Al; I to 1 Al (×3)", "bonds_to_the_slab_Å": {"Zr1–Al(s)": [2.8, 2.94, 2.95, 2.98, 3.1], "I2–Al(s)": [2.84], "I3–Al(s)": [2.85], "I4–Al(s)": [3.04]}, "own_bonds_Å": {"Zr1–I2": 2.91, "Zr1–I3": 2.96, "Zr1–I4": 2.83}, "bader_charge_e": -0.51, "bader_charges_e": {"Zr1": 1.28, "I2": -0.61, "I3": -0.61, "I4": -0.56}, "work_function_eV": {"clean": 4.21, "with_it": 4.54}, "largest_move_of_a_slab_atom_Å": 0.31, "wavenumbers_cm-1": "19 25 30 44 51 51 66 77 95 143 171 184", "poses_and_their_eV_above_it_on_the_structures_mesh": [["Zr to 5 Al; I to 1 Al (×3)", 0.0], ["Zr to 5 Al; I to 1 Al (×2)", 0.02], ["Zr to 5 Al and 1 Zr; I to 1 Al (×2); I to 2 Al and 1 Zr", 0.02], ["Zr to 5 Al; I to 2 Al and 1 Zr; I to 1 Al (×2)", 0.05]], "structure_Å": "Zr1 0.00 0.00 1.37; I2 0.63 -2.37 2.93; I3 -2.69 -0.09 2.59; I4 0.56 2.49 2.59; Al(s) 0.10 0.02 -1.43; Al(s) 0.66 -2.57 0.10; Al(s) 2.61 -0.48 0.07; Al(s) -0.48 2.60 -0.26; Al(s) -2.49 0.56 -0.18"}, "run_times": ["a search for a fragment's poses with the learned potential PET-MAD (88 atoms): 295 s on 16 vCPUs (AMD EPYC).", "relaxations with a learned potential, and not DFT (88 atoms): 14 s on one shared H100.", "rev-vdW-DF2 relaxation of a slab, 6 runs (84 to 88 atoms): 34 to 305 s each on 16 vCPUs (AMD EPYC, Intel Xeon).", "rev-vdW-DF2 single point on a slab, with a search for lower electronic states, 4 runs (84 to 88 atoms): 63 to 462 s each on 16 vCPUs (AMD EPYC, Intel Xeon).", "r²SCAN+rVV10 single point on a slab, with a search for lower electronic states, 2 runs (84 to 88 atoms): 99 to 145 s each on 16 vCPUs (AMD EPYC).", "optB88-vdW single point on a slab, with a search for lower electronic states, 2 runs (84 to 88 atoms): 56 to 84 s each on 16 vCPUs (AMD EPYC, Intel Xeon).", "RPBE single point on a slab, with a search for lower electronic states, 2 runs (84 to 88 atoms): 31 to 72 s each on 16 vCPUs (AMD EPYC, Intel Xeon).", "rev-vdW-DF2 force constants of an adsorbate by finite differences in the DFT code (88 atoms): 639 s on 16 vCPUs (Intel Xeon)."]}